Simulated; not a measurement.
{"formula": "MgTa2S4", "space_group": "Imm2", "property": "Seebeck coefficient against doping and temperature", "of": {"carriers": "holes"}, "method": {"name": "Boltzmann equation at a constant relaxation time, on HSE06's bands with spin–orbit coupling, as our own script fitted them to its levels and r²SCAN's", "program": "The DFT code and BoltzTraP2 26.3.1", "known_error": "In our tests on 16 doped crystals with gaps under 1 eV in r²SCAN, it missed 66 measured coefficients by 20 μV/K in the median, and nine in ten by under 70."}, "notes": ["BoltzTraP2 interpolated the bands from 300 k-points that symmetry leaves distinct, and misses further points near the edges by about 1 meV.", "Each mass is that of one parabolic band with as many holes and the same conductivity or Seebeck coefficient. Those are of the holes alone, and count the undoped crystal's own among them.", "The values without an axis are for grains of all orientations side by side.", "While one sign of carrier conducts, the coefficient depends on how the relaxation time changes with energy, and not on its length. The second set of values has scattering in proportion to the density of states, which in doped crystals missed measurements by more, nearly always falling short, and sometimes had the wrong sign.", "Doping only moves the Fermi level in the static crystal's bands, which is crude at 10²¹ per cm³. Phonon drag and polarons are left out, and whether the crystal can be so doped or so heated isn't calculated.", "The remaining notes are on the crystal's structure and ground state.", "The crystal lies 50 meV per atom above another structure of this formula, one from our own calculations in space group Pnnm."], "caution": "Some of these results are doubtful; see the notes after them.", "structure": {"cell": {"a": 3.345, "b": 13.377, "c": 5.734}, "sites": [["Mg", "2a", 0, 0, 0], ["Ta", "4d", 0, 0.2522, 0.0098], ["S", "4d", 0, 0.1326, 0.677], ["S", "4d", 0, 0.3687, 0.674]], "relaxed_in": "r²SCAN", "starting_structure": "a calculated one, made by putting other elements into a structure from the Materials Project or the Crystallography Open Database and relaxing it with the learned potential PET-OMat"}, "values": {"net_doping_per_cm3": [1e+18, 1e+19, 1e+20, 1e+21], "seebeck_coefficient_microvolt_per_K": {"300 K": [418, 226, 80, 29], "600 K": [306, 318, 151, 57], "900 K": [-13, 233, 205, 83]}, "seebeck_coefficient_with_scattering_by_density_of_states_microvolt_per_K": {"300 K": [368, 182, 44, 10], "600 K": [377, 261, 92, 18], "900 K": [200, 259, 132, 28]}, "seebeck_coefficient_by_axis_microvolt_per_K": {"a": {"300 K": [419, 228, 83, 33], "600 K": [319, 326, 160, 63], "900 K": [20, 256, 218, 88]}, "b": {"300 K": [416, 224, 75, 22], "600 K": [311, 309, 137, 45], "900 K": [-19, 219, 184, 67]}, "c": {"300 K": [420, 229, 85, 33], "600 K": [279, 329, 166, 65], "900 K": [-35, 234, 224, 94]}}, "conductivity_over_relaxation_time_1e18_per_ohm_m_s": {"300 K": [0.053, 0.53, 5.1, 47], "600 K": [0.074, 0.52, 5.1, 47], "900 K": [0.5, 0.7, 5.0, 45]}, "conductivity_over_relaxation_time_by_axis_1e18_per_ohm_m_s": {"a": {"300 K": [0.042, 0.42, 4.2, 48], "600 K": [0.06, 0.43, 4.3, 48], "900 K": [0.41, 0.59, 4.4, 46]}, "b": {"300 K": [0.082, 0.81, 7.6, 47], "600 K": [0.11, 0.77, 7.2, 47], "900 K": [0.68, 0.97, 6.7, 45]}, "c": {"300 K": [0.036, 0.36, 3.6, 46], "600 K": [0.054, 0.37, 3.8, 45], "900 K": [0.4, 0.55, 4.0, 45]}}, "undoped_seebeck_coefficient_microvolt_per_K": {"300 K": -121, "600 K": -82, "900 K": -56}, "undoped_seebeck_coefficient_with_scattering_by_density_of_states_microvolt_per_K": {"300 K": 251, "600 K": 219, "900 K": 180}, "undoped_seebeck_coefficient_by_axis_microvolt_per_K": {"a": {"300 K": -135, "600 K": -63, "900 K": -23}, "b": {"300 K": -43, "600 K": -61, "900 K": -61}, "c": {"300 K": -248, "600 K": -140, "900 K": -79}}, "undoped_conductivity_over_relaxation_time_1e18_per_ohm_m_s": {"300 K": 0.00017, "600 K": 0.054, "900 K": 0.5}, "undoped_conductivity_over_relaxation_time_by_axis_1e18_per_ohm_m_s": {"a": {"300 K": 0.00013, "600 K": 0.043, "900 K": 0.4}, "b": {"300 K": 0.00023, "600 K": 0.076, "900 K": 0.68}, "c": {"300 K": 0.00013, "600 K": 0.042, "900 K": 0.4}}, "undoped_carriers_of_each_sign_per_cm3": {"300 K": 1400000000000000.0, "600 K": 4.9e+17, "900 K": 4.8e+18}, "fermi_level_below_the_valence_band_top_eV": {"300 K": [-0.06, 0.01, 0.13, 0.47], "600 K": [-0.17, -0.05, 0.11, 0.47], "900 K": [-0.19, -0.12, 0.08, 0.45]}, "conductivity_mass_in_electron_masses": {"300 K": [0.53, 0.53, 0.55, 0.6], "600 K": [0.54, 0.54, 0.55, 0.61], "900 K": [0.55, 0.55, 0.56, 0.62]}, "seebeck_mass_in_electron_masses": {"300 K": [0.56, 0.56, 0.6, 0.98], "600 K": [0.6, 0.61, 0.66, 0.97], "900 K": [0.68, 0.68, 0.73, 0.96]}, "highest_power_factor_over_relaxation_time_1e10_W_per_m_K2_s": {"300 K": 4.1, "600 K": 15, "900 K": 31}, "doping_at_that_power_factor_per_cm3": {"300 K": 9e+20, "600 K": 8e+20, "900 K": 8e+20}, "seebeck_coefficient_at_that_power_factor_microvolt_per_K": {"300 K": 31, "600 K": 63, "900 K": 94}, "with_a_coefficient_of_at_least_100_microvolt_per_K": {"highest_power_factor_over_relaxation_time_1e10_W_per_m_K2_s": {"300 K": 3.4, "600 K": 14, "900 K": 31}, "doping_at_that_power_factor_per_cm3": {"300 K": 4e+19, "600 K": 3e+20, "900 K": 7e+20}, "seebeck_coefficient_at_that_power_factor_microvolt_per_K": {"300 K": 127, "600 K": 100, "900 K": 100}}, "gap_of_these_bands_eV": 0.48}, "ground_state": {"method": "r²SCAN", "program": "dft", "energy_above_hull_meV_per_atom": 50, "magnetic_order": "none"}, "notes_on_the_results": {"notes": ["The bands are r²SCAN's, corrected by a fit to HSE06's own levels at 62 k-points. Near the edges the fit misses a point that is left out of it by about 1 meV, on average.", "The bands have a gap of 0.48 eV, against a gap of 0.25 eV in r²SCAN with spin–orbit coupling.", "Within 0.3 eV of their top, the valence bands have maxima at the zone-boundary point k = (0, 1, 0) (one valley) and at a point near k = (0.33, 0, 0) (2 valleys, in one spin–orbit branch, 0.18 eV lower). Here k is in the reciprocal axes of the conventional cell. Valleys with a barrier of under 15 meV between them count as one. Where the coupling parts the spins, a valley that is named for a point may lie beside it.", "The undoped crystal's own electrons and holes change the coefficient by 10 μV/K or more up to 10¹⁸ per cm³ at 600 K and up to 10¹⁹ at 900 K, and the second set's often at heavier doping and lower temperature too. Those values, of which some even have their sign reversed, hang on the gap, and on giving electrons and holes the same relaxation time.", "The undoped values hang on the gap, and the coefficient above all on the assumption that electrons and holes have the same relaxation time. At 300, 600 and 900 K the two sets disagree even in its sign, so the bands alone don't settle it. At 300 K they hold only for a perfect crystal, since a real one's defects can outnumber so few carriers.", "The highest power factor is sought among the dopings of 10¹⁷ to 10²¹ per cm³ that give the coefficient the carriers' own sign, and leave the Fermi level within 0.5 eV of the gap. At 300, 600 and 900 K its coefficient is under 100 μV/K in size, so the carriers' own conduction of heat would leave a poor thermoelectric.", "The remaining notes are on the crystal's structure and ground state.", "In r²SCAN, a gap as narrow as this crystal's is often half the real one, or less."]}, "run_times": {"this_property": ["r²SCAN+SOC single point with band energies, 4 runs (7 atoms, 135 k-points): from 8 s (bands at 15 k-points) to 22 s (bands at 172 k-points) on 16 vCPUs (AMD EPYC), summing to 52 s.", "r²SCAN+SOC single point with band energies (7 atoms, 135 k-points, bands at 4 k-points): 15 s on 4 vCPUs (AMD EPYC).", "Gaussian-process model of a hybrid's correction to the bands, 3 runs: 1 s each on 4 vCPUs, summing to 3 s.", "HSE06+SOC single point with band energies, 2 runs (7 atoms, 48 k-points, light settings): 68 s (bands at 27 k-points) and 69 s (bands at 20 k-points) on 16 vCPUs (AMD EPYC).", "BoltzTraP2, band interpolation and Boltzmann transport (7 atoms, 8 bands, 300 irreducible k-points): 8 s on 4 vCPUs (Intel Xeon).", "BoltzTraP2, band interpolation and search for valleys (7 atoms, 8 bands, 300 irreducible k-points): 5 s on 4 vCPUs (AMD EPYC).", "Together these used 52 vCPU-minutes."]}}